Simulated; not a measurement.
{"formula": "TaMnFeGe", "space_group": "F-43m", "property": "Pockels effect", "method": {"name": "r²SCAN perturbation theory for χ⁽²⁾, the Raman tensors, the Born charges and the vibrations at Γ, in a clamped cell at 0 K and at low optical frequency", "program": "The DFT code, with our own scripts for combining those by Veithen, Gonze and Ghosez's formula", "known_error": "In our tests on three crystals whose gaps in r²SCAN are under 1.5 eV, CdSe's r was 0.9 times the measured one, GaAs's 1.4 times, and CuCl's had the wrong sign."}, "notes": ["r is in Voigt's notation, with x, y and z along a, b and c. Symmetry gives the entries that aren't listed, and all change sign in the inverted crystal.", "Each largest value is over all polarisations of the light and directions of the field. The field's sense, which isn't given, is the one that makes r positive, and its parts' signs follow that.", "A field E changes the refractive index n by −n³rE/2.", "A direction in square brackets is a lattice vector's.", "The values leave out spin–orbit coupling.", "The remaining notes are on the crystal's structure and ground state.", "r²SCAN puts the magnetic metals Cr, Fe and Co too low in energy beside many of their compounds, so one that has been made can seem unstable, most of all where that element is among its competing phases.", "In an intermetallic compound, boride, carbide or silicide of a transition metal, the gap in r²SCAN can be too wide as well as too narrow."], "values": {"largest_r_pm_per_V": 0.16, "largest_n3r_pm_per_V": 23.2, "largest_n3r_over_the_permittivity_along_the_field_pm_per_V": 0.38, "of_the_largest_r": {"light_polarised": "along [111]", "field": "along [111]", "electrons_part_pm_per_V": -0.1, "ions_part_pm_per_V": 0.25, "clamped_permittivity_along_the_field": 61.5, "vibrations_that_give_most": [{"frequency_cm-1": 235, "part_pm_per_V": 0.17, "kinetic_energy": "37% on Ge, 36% on Fe and 23% on Mn"}, {"frequency_cm-1": 193, "part_pm_per_V": 0.09, "kinetic_energy": "46% on Ta and 43% on Ge"}]}, "r_pm_per_V": {"r41": -0.14}, "electrons_parts_pm_per_V": {"r41": 0.08}, "ions_parts_pm_per_V": {"r41": -0.22}, "refractive_index": 5.278}, "structure": {"cell": {"a": 5.872}, "sites": [["Ta", "4a", 0, 0, 0], ["Mn", "4c", 0.25, 0.25, 0.25], ["Fe", "4d", 0.75, 0.75, 0.75], ["Ge", "4b", 0.5, 0.5, 0.5]], "relaxed_in": "r²SCAN", "starting_structure": "a calculated one from the Open Quantum Materials Database"}, "ground_state": {"method": "r²SCAN", "program": "dft", "energy_above_hull_meV_per_atom": 171, "magnetic_order": "none"}, "notes_on_the_results": {"notes": ["The electrons' response keeps r²SCAN's own gap, which is about 0.6 eV on its k-mesh, though a mesh can miss the band edges. The cell is clamped, as above its acoustic resonances, so the part that a piezoelectric strain adds is left out.", "The product n³r is largest for about the same light and field as r.", "The ratio of n³r to the clamped permittivity along the field is largest for about the same light and field as r."]}, "run_times": {"this_property": ["r²SCAN DFPT Raman tensors and χ⁽²⁾ with their ground state (4 atoms, 6×6×6 k-mesh, 10×10×10 k-mesh for the density and further k-points of its own for the field's response): 28 s on 16 vCPUs (AMD EPYC).", "r²SCAN DFPT Γ-point phonons, permittivity and Born charges with their ground state (4 atoms, 9×9×9 k-mesh, further k-points of its own for the field's response): 66 s on 4 vCPUs (Intel Xeon).", "Together these used 12 vCPU-minutes."]}}